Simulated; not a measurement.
{"film": "amorphous In–Zn oxide (In:Zn = 2:1)", "defect": "one added H", "method": "Plane-wave PAW DFT in VASP 6.6.1, with the potentials In_d, Ga_d_GW, Zn, O and H, at 450 eV, in a periodic amorphous cell of about 72 metal atoms, made self-consistent at the one k-point (¼, ¼, ¼). Each run begins with a rough one in PBEsol, which in a charged cell gives a BRMIX warning, as it starts from neutral atoms. Every run is a single point at a structure that r²SCAN relaxed in our DFT code, in a cell that a learned potential had quenched. A defect's structure is a minimum from a search about one site. It needn't be the lowest there, nor its charge the stable one. The cell has one defect for about 100 O, and a uniform background cancels any charge. Its O are matched to the perfect film's by the least movement, which also names any vacant site, and a distance from the defect is from the nearest of that site and its H. r²SCAN and LAK are meta-GGAs, and HSE06 is a screened hybrid. A quadrupole coupling, as NMR sees it, is C_Q = eQV_zz/h, where V_zz is the largest principal value in size of the electric field gradient at the nucleus, with the atoms at rest and no spin. η is that tensor's asymmetry, from 0 to 1, and near 1 the sign of C_Q means little. Q is 2.85783 for ²H, −25.58 for ¹⁷O, 772 for ¹¹⁵In, 107 for ⁷¹Ga and 122 for ⁶⁷Zn, in mb (Pyykkö, Mol. Phys. 116, 1328, 2018), the last good to 8%. The cores are frozen, so their polarisation is left out. The atoms described are any H, any hydroxyl's O, the nearest metal to any H on metal and, where electrons are trapped, the nearby metal or pair of metals whose spheres gain most s electrons in r²SCAN. Beside an H, those must also match the metals that hold the electrons in our DFT code. If that leaves no O or no metal, the most changed one is added, which is that within 4 Å whose 1s level the defect moves most, up or down. In, Ga and Zn count as bonded to O within 2.65, 2.35 and 2.5 Å, and to H within 2.45, 2.2 and 2.25, and H to O within 1.3.", "film's_making": "The film is modelled by 8 cubic, periodic and stoichiometric cells of 168 atoms, with no surface and no hydrogen of their own. A learned potential cooled each from a melt, at 30 K/ps from 1,900 to 700 K, at no pressure. Most compositions were cooled more slowly, but those like this one then tend to crystallise. r²SCAN relaxed the cells to zero pressure, though a cube keeps a shear stress of about 1 GPa, and aged them: it put a vacancy (neutral, and +2) or a proton at each O, or a hydride beside each metal atom, relaxed, undid that and relaxed again, and kept any form that was over 0.04 eV lower with no O–O or metal–metal bond. A wider search can still find lower ones. A sputtered or ALD film isn't made so, and its structure may differ.", "known_errors": "Against PySCF's r²SCAN with all electrons in 11 small molecules, the gradients at In, Ga and Zn were on average 10 to 12% too small with the usual potentials, and 2 to 4% with semicore ones, which free the next s and p shells. With either they were about 4% too small at O, and 3% too large at H. In four cells of amorphous InGaZnO₄, semicore potentials raised In's by 10%, Ga's by 9% and Zn's by 4%. No value here is corrected for that. In five defects' cells with the usual potentials, a cutoff of 600 eV or four k-points moved an element's in r²SCAN by under 1% on average. No larger cell was tried, and no second code has repeated a film.", "lab_check": "Against seven measured couplings of Zn, Ga and O in crystalline oxides and hydroxides, r²SCAN's median miss was 20%, which misses our bar of 15%, LAK's 20% and HSE06's 18%. r²SCAN's were 20 to 26% too small at three Ga, 43% at the one Zn, and up to 17% too large at three O. With semicore potentials, which we tried afterwards, its median miss was 18%. We found none at In or H, or in a film.", "series": "Quadrupole couplings: added H atoms in amorphous In–Zn oxide (In:Zn = 2:1)", "cell": {"name": "cell 4, site 160", "atoms_with_no_defect": "In48 Zn24 O96", "side_Å": 13.02, "film's_density_g/cm³": 6.48}, "charge": "−1", "hydrogen_is": "a hydroxyl", "atoms_within_4_Å_of_the_defect_or_described_below,_by_their_numbers_in_this_cell,_xyz_in_Å": "H 168: 0.00 0.00 0.00; O 77: 0.58 -0.74 -0.24; O 73: -2.02 -0.51 0.56; O 94: -0.60 2.07 -0.68; Zn 51: 1.32 1.65 -0.98; In 6: -1.04 -2.11 -0.84; O 160: 2.00 1.46 0.93; In 35: 2.50 -0.61 0.94; In 43: -0.71 -1.34 2.31; In 47: 0.26 1.65 2.32; In 36: -2.49 1.05 -0.95; O 81: -1.80 -0.53 -2.32; O 165: 1.36 0.88 -2.73; O 92: -0.72 -3.09 1.06; Zn 60: -0.49 0.33 -3.37; O 102: 3.24 -0.68 -0.96; In 21: 2.01 -1.22 -2.55; O 166: 0.58 -2.88 -2.09; O 101: 2.18 -2.29 2.14; In 8: -3.43 0.07 1.98", "about_this_form": ["A wider search in r²SCAN has since found a lower form at this site and charge.", "In r²SCAN this form's highest filled level lies over the conduction edge or within 0.3 eV of it, so in a larger cell the band may take its electrons.", "Its H is bonded as at charge +1, and metals nearby trap the two further electrons. Except in Ga-rich films with no In, such forms nearly always lie over their site's form at +1 in HSE06, even with the Fermi level at the conduction edge."], "nuclei": [{"nucleus": "²H of atom 168", "is": "a hydroxyl's H", "neighbours_(and_how_many_O_each_metal_has)": "nearest O at 0.970 and 2.15 Å; its O has In at 2.21 Å (6 O), In at 2.27 Å (5 O)", "C_Q_MHz": {"r²SCAN": 0.279, "LAK": 0.278, "HSE06": 0.281}, "η": {"r²SCAN": 0.05, "LAK": 0.05, "HSE06": 0.05}}, {"nucleus": "¹⁷O of atom 77", "is": "a hydroxyl's O", "neighbours_(and_how_many_O_each_metal_has)": "In at 2.21 Å (6 O), In at 2.27 Å (5 O); H at 0.970 Å", "from_the_defect_Å": 0.97, "in_the_perfect_film": "In at 2.07 Å (5 O), In at 2.08 Å (5 O), In at 2.11 Å (5 O)", "moved_from_there_Å": 2.58, "in_the_perfect_film_in_r²SCAN": {"C_Q_MHz": 5.2, "η": 0.31}, "C_Q_MHz": {"r²SCAN": -6.13, "LAK": -6.52, "HSE06": -6.07}, "η": {"r²SCAN": 0.65, "LAK": 0.56, "HSE06": 0.69}}, {"nucleus": "¹¹⁵In of atom 47", "is": "a metal with a share of the trapped electrons", "neighbours": "O at 2.18, 2.19, 2.24 and 2.33 Å; nearest metal In at 3.14 Å", "from_the_defect_Å": 2.86, "in_the_perfect_film": "O at 2.08, 2.08, 2.17, 2.26 and 2.29 Å; nearest metal Zn at 3.18 Å", "moved_from_there_Å": 0.61, "s_electrons_gained_in_r²SCAN": 0.11, "in_the_perfect_film_in_r²SCAN": {"C_Q_MHz": -278, "η": 0.62}, "C_Q_MHz": {"r²SCAN": 290, "LAK": 295, "HSE06": 304}, "η": {"r²SCAN": 0.57, "LAK": 0.65, "HSE06": 0.59}}, {"nucleus": "¹¹⁵In of atom 43", "is": "a metal with a share of the trapped electrons", "neighbours": "O at 2.16, 2.16, 2.29 and 2.34 Å; nearest metal In at 3.08 Å", "from_the_defect_Å": 2.77, "in_the_perfect_film": "O at 2.07, 2.07, 2.11, 2.17 and 2.30 Å; nearest metal In at 3.10 Å", "moved_from_there_Å": 0.28, "s_electrons_gained_in_r²SCAN": 0.09, "in_the_perfect_film_in_r²SCAN": {"C_Q_MHz": 102, "η": 0.43}, "C_Q_MHz": {"r²SCAN": 219, "LAK": 223, "HSE06": 229}, "η": {"r²SCAN": 0.81, "LAK": 0.9, "HSE06": 0.84}}], "other_atoms_within_4_Å": {"columns": "the atom (and its neighbours), its distance from the defect in Å, C_Q in MHz in the perfect film in r²SCAN, the same here in r²SCAN, LAK and HSE06, and η here in r²SCAN", "rows": ["O 73 (In4) 2.16 4.35 3.98 3.70 4.33 0.30", "O 94 (InZn2, was In2Zn2) 2.26 -2.60 4.37 4.08 4.57 0.36", "Zn 51 (4 O, was 5 O) 2.33 -24.9 26.2 26.7 26.6 0.67", "In 6 (6 O, was 5 O) 2.50 269 175 171 181 0.97", "O 160 (In3Zn, was In4Zn) 2.65 1.82 -2.10 -2.02 -2.24 0.63", "In 35 (5 O) 2.74 163 -201 -199 -212 0.42", "In 36 (6 O) 2.87 172 -153 -153 -163 0.18", "O 81 (In2Zn2) 2.98 -2.03 -1.37 -1.38 -1.36 0.77", "O 165 (InZn3) 3.18 -2.39 -2.40 -2.29 -2.53 0.85", "O 92 (In3Zn, was In2Zn) 3.35 -1.31 -0.99 -0.90 -1.11 0.27", "Zn 60 (4 O) 3.42 21.4 24.8 25.3 25.2 0.59", "O 102 (In2Zn, was In2Zn2) 3.45 3.42 5.08 4.68 5.36 0.44", "In 21 (6 O) 3.47 -71 189 187 199 0.51", "O 166 (In3Zn, was In2Zn) 3.60 3.80 -3.05 -2.90 -3.23 0.89", "O 101 (In2Zn2) 3.82 1.87 -2.50 -2.33 -2.73 0.69", "In 8 (5 O) 3.96 -138 -146 -146 -152 0.38"]}, "run_times": ["r²SCAN ground state, with core levels and field gradients, in VASP, 2 runs (168 to 169 atoms): 702 to 707 s each on 16 vCPUs (AMD EPYC, Intel Xeon).", "LAK ground state, with core levels and field gradients, in VASP (169 atoms): 649 s on 16 vCPUs (AMD EPYC).", "HSE06 ground state, with core levels and field gradients, in VASP (169 atoms): 2,617 s on 16 vCPUs (Intel Xeon)."]}